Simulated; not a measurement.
{"formula": "RbPaCl5", "space_group": "C2/c", "property": "Bader charges", "method": {"name": "r²SCAN+rVV10, with Bader's analysis of the density", "program": "our DFT code", "known_error": "In our tests on over 100 crystals, our DFT code's and VASP's mean charges of an element differed by 0.01 e in the median, and by about 0.3 e at most, in perchlorates, where our DFT code's match a calculation with all the electrons."}, "notes": ["A Bader charge is not an oxidation state: in a salt it's usually smaller, and in an alloy it also counts how the atoms share the space.", "Our own script averages the atoms' charges, and gives any maximum of the density on a bond between two like atoms of a non-metal or metalloid to those atoms.", "The values leave out spin–orbit coupling.", "The remaining notes are on the crystal's structure and ground state.", "Few compounds of Pa have been made, so a missing competing phase is likelier than usual.", "A partly filled 5f shell has several states in r²SCAN, and a calculation can end in one that is up to 0.1 eV per atom above the lowest, with another gap and another ranking of the magnetic orders.", "r²SCAN puts the filled 5f levels of protactinium too high and the empty ones too low, so the real gap may be much wider than r²SCAN's, as it was by 1.5 to 2 eV in our tests of three dioxides.", "With spin–orbit coupling a gap in r²SCAN+rVV10 is usually too narrow, so it needn't be nearer the real one than the gap without.", "r²SCAN+rVV10 can choose the wrong magnetic order, or give one to a crystal that really has none."], "caution": "The crystal's structure or ground state is in some doubt; see the notes after the results.", "values": {"mean_charges_e": {"Rb": 0.89, "Pa": 2.48, "Cl": -0.67}, "mean_basin_volumes_Å3": {"Rb": 29.1, "Pa": 19.9, "Cl": 34.1}}, "structure": {"cell": {"a": 11.662, "b": 7.451, "c": 11.1, "beta": 114.2}, "sites": [["Rb", "4e", 0, 0.5025, 0.25], ["Pa", "4a", 0, 0, 0], ["Cl", "4e", 0, 0.0364, 0.25], ["Cl", "8f", 0.1185, 0.3064, 1.0396], ["Cl", "8f", 0.2055, 0.1783, 0.6205]], "relaxed_in": "r²SCAN+rVV10", "starting_structure": "a calculated one from the Alexandria database"}, "ground_state": {"method": "r²SCAN+rVV10", "program": "our DFT code", "energy_above_hull_meV_per_atom": 59, "magnetic_order": "antiferromagnetic", "kind_of_order_is_decided_in_this_method": false}, "notes_on_the_results": {"notes": ["The remaining notes are on the crystal's structure and ground state.", "The crystal's relaxation moved far from the starting structure.", "The ground state's moments on protactinium are the spins alone, without the orbital moments that spin–orbit coupling brings. The real moments on protactinium, and their order, may be quite different, or they may vanish.", "The magnetic order is undecided, since the lowest states are too close to rank with confidence.", "The gap depends on the order: in r²SCAN+rVV10 and on the same k-points, another state, with a net moment of 1.0 μB per formula unit, has a gap that is 0.14 eV narrower."]}, "run_times": {"this_property": ["Our DFT code, r²SCAN+rVV10 single point with Bader charges (14 atoms, 96 k-points, spin-polarised): 90 s on 16 vCPUs (Intel Xeon)."]}}